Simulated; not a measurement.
{"formula": "Na2S", "space_group": "Fm-3m", "property": "Seebeck coefficient against doping and temperature", "of": {"carriers": "electrons"}, "method": {"name": "Boltzmann equation at a constant relaxation time, on HSE06's bands with spin–orbit coupling, as our own script fitted them to its levels and r²SCAN's", "program": "The DFT code and BoltzTraP2 26.3.1", "known_error": "In our only tests with gaps over 1 eV in r²SCAN, on three oxides and TiCoSb, whose gaps reach 2.2 eV, it fell short of all 14 measured coefficients, typically by a third."}, "notes": ["BoltzTraP2 interpolated the bands from 87 k-points that symmetry leaves distinct, and misses further points near the edges by about 1 meV.", "Each mass is that of one parabolic band with as many electrons and the same conductivity or Seebeck coefficient.", "While one sign of carrier conducts, the coefficient depends on how the relaxation time changes with energy, and not on its length. The second set of values has scattering in proportion to the density of states, which in doped crystals missed measurements by more, nearly always falling short, and sometimes had the wrong sign.", "The highest power factor is sought among the dopings of 10¹⁷ to 10²¹ per cm³ that give the coefficient the carriers' own sign, and leave the Fermi level within 0.5 eV of the gap.", "Doping only moves the Fermi level in the static crystal's bands, which is crude at 10²¹ per cm³. Phonon drag and polarons are left out, and whether the crystal can be so doped or so heated isn't calculated.", "The remaining notes are on the crystal's structure and ground state.", "The gap in r²SCAN is typically 20 to 30% too narrow, by our tests."], "caution": "Some of these results are doubtful; see the notes after them.", "structure": {"cell": {"a": 6.509}, "sites": [["Na", "8c", 0.25, 0.25, 0.25], ["S", "4a", 0, 0, 0]], "relaxed_in": "r²SCAN", "starting_structure": "a measured one from the Crystallography Open Database"}, "values": {"net_doping_per_cm3": [1e+18, 1e+19, 1e+20, 1e+21], "seebeck_coefficient_microvolt_per_K": {"300 K": [-342, -159, -44, null], "600 K": [-432, -239, -85, null], "900 K": [-486, -291, -120, null]}, "seebeck_coefficient_with_scattering_by_density_of_states_microvolt_per_K": {"300 K": [-293, -119, -25, null], "600 K": [-382, -193, -52, null], "900 K": [-434, -240, -78, null]}, "conductivity_over_relaxation_time_1e18_per_ohm_m_s": {"300 K": [0.09, 0.89, 8.1, null], "600 K": [0.087, 0.86, 8.0, null], "900 K": [0.084, 0.83, 7.8, null]}, "fermi_level_above_the_conduction_band_bottom_eV": {"300 K": [-0.04, 0.04, 0.24, null], "600 K": [-0.13, 0.0, 0.23, null], "900 K": [-0.24, -0.06, 0.21, null]}, "conductivity_mass_in_electron_masses": {"300 K": [0.31, 0.32, 0.35, null], "600 K": [0.33, 0.33, 0.35, null], "900 K": [0.34, 0.34, 0.36, null]}, "seebeck_mass_in_electron_masses": {"300 K": [0.31, 0.31, 0.32, null], "600 K": [0.31, 0.31, 0.32, null], "900 K": [0.31, 0.32, 0.32, null]}, "highest_power_factor_over_relaxation_time_1e10_W_per_m_K2_s": {"300 K": 2.3, "600 K": 6.3, "900 K": 11}, "doping_at_that_power_factor_per_cm3": {"300 K": 2e+19, "600 K": 4e+19, "900 K": 8e+19}, "seebeck_coefficient_at_that_power_factor_microvolt_per_K": {"300 K": -130, "600 K": -135, "900 K": -134}, "gap_of_these_bands_eV": 3.5}, "ground_state": {"method": "r²SCAN", "program": "dft", "energy_above_hull_meV_per_atom": 0, "magnetic_order": "none"}, "notes_on_the_results": {"notes": ["The bands are r²SCAN's, corrected by a fit to HSE06's own levels at 56 k-points. Near the edges the fit misses a point that is left out of it by about 1 meV, on average.", "The bands have a gap of 3.50 eV, against a gap of 3.07 eV in r²SCAN with spin–orbit coupling.", "Within 0.3 eV of their bottom, the conduction bands have minima at Γ (one valley).", "A null Seebeck coefficient at one doping is where the Fermi level would lie over 0.5 eV beyond the gap, which wasn't calculated.", "The remaining notes are on the crystal's structure and ground state.", "Learned potentials relaxed some other structures of this formula and put them higher, and DFT didn't calculate them, so one may still be lower."]}, "run_times": {"this_property": ["r²SCAN+SOC single point with band energies, 4 runs (3 atoms, 5×5×5 k-mesh): from 5 s (bands at 8 k-points) to 7 s (bands at 72 k-points) on 4 vCPUs, summing to 24 s.", "Gaussian-process model of a hybrid's correction to the bands, 3 runs: 1 s each on 4 vCPUs (AMD EPYC), summing to 3 s.", "HSE06+SOC single point with band energies, 2 runs (3 atoms, 4×4×4 k-mesh, light settings): 13 s (bands at 20 k-points) and 15 s (bands at 28 k-points) on 16 vCPUs (AMD EPYC).", "BoltzTraP2, band interpolation and Boltzmann transport (3 atoms, 4 bands, 87 irreducible k-points): 6 s on 4 vCPUs (AMD EPYC).", "BoltzTraP2, band interpolation and search for valleys (3 atoms, 4 bands, 87 irreducible k-points): 3 s on 4 vCPUs (AMD EPYC).", "Together these used 9.9 vCPU-minutes."]}}